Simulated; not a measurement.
{"formula": "Sr2CaF6", "space_group": "Immm", "property": "large polarons", "method": {"name": "r²SCAN, by Fröhlich's model and Feynman's solution of it, from the band masses, the Born charges and the vibrations at Γ", "program": "dft", "known_error": "In our tests on six simple semiconductors and halides, the electrons' coupling lay within 20% of the value that follows from measurements in five (listed by Devreese, arXiv:cond-mat/0004497) and was half of it in CuCl (whose measured phonon we took from memory), and holes, edges of d or f bands and compounds of Pb, Bi or Po weren't tested."}, "notes": ["Masses are in electron masses, at the polar phonons' energy from each band edge, and α is the Fröhlich coupling. The model leaves out short-range forces, which can trap a carrier whatever its α.", "Here k is in the reciprocal vectors of the cell that is given.", "The remaining notes are on the crystal's structure and ground state.", "The gap of a halide in r²SCAN is typically 25 to 35% too narrow, by our tests."], "caution": "Some of these results are doubtful; see the notes after them.", "values": {"electron_frohlich_coupling": 3.83, "electron_polaron_binding_meV": 206, "electron_polaron_mass_m_e": 1.3, "hole_frohlich_coupling": null, "hole_polaron_binding_meV": null, "hole_polaron_mass_m_e": null, "mean_longitudinal_polar_phonon_meV": 51}, "structure": {"cell": {"a": 4.017, "b": 5.687, "c": 12.008}, "sites": [["Sr", "4i", 0, 0, 0.335], ["Ca", "2a", 0, 0, 0], ["F", "4h", 0, 0.2637, 0.5], ["F", "8l", 0, 0.243, 0.161]], "relaxed_in": "r²SCAN", "starting_structure": "a calculated one, made by putting other elements into a structure from the Materials Project or the Crystallography Open Database and relaxing it with the learned potential PET-OMat"}, "ground_state": {"method": "r²SCAN", "program": "dft", "energy_above_hull_meV_per_atom": 12, "magnetic_order": "none"}, "notes_on_the_results": {"notes": ["ε∞ is 2.17 and ε₀ is 7.05, and 1/ε∞ − 1/ε₀, as a mean over directions, is 0.318. The longitudinal polar modes that screen most lie at about 52 meV.", "Electrons, at Γ: the conductivity mass is 0.54, and α uses ⟨√m⟩² = 0.54. Summed over the polar modes, α is 3.83, and with a mean phonon of 51 meV the length √(ħ/2mω) is 11.8 Å. The polaron is bound by 206 meV, and its mass is 1.3.", "Holes, at the zone-boundary point k = (0, 0, 1): the conductivity mass is 2.7, and α uses ⟨√m⟩² = 3.7. Summed over the polar modes, α is 10.02, and with a mean phonon of 51 meV the length √(ħ/2mω) is 4.5 Å. The polaron is bound by 690 meV, and its mass is 1700. With the band's anisotropy, the coupling is taken to add to the polaron's mass as α = 14.26 would in a round band. By direction and band, the masses run from about 1.1 to 9.6 or more, so one mass stands for them only roughly. The polaron's binding and mass are unsure, since so strongly coupled a carrier may well trap itself and hop, which a large polaron's model doesn't describe. None of these numbers for the holes counts as a value, since in r²SCAN another valley at the zone-boundary point k = (0.5, 0, 0.5), or a flat stretch of the band, lies within 0.05 eV of their edge, and the model leaves that out."]}, "run_times": {"this_property": ["r²SCAN DFPT Γ-point phonons, permittivity and Born charges with their ground state (9 atoms, 64 k-points, further k-points of its own for the field's response): 16 s on 16 vCPUs (AMD EPYC).", "r²SCAN single point with band energies, 5 runs (9 atoms, 64 k-points): from 6 s (bands at 32 k-points) to 11 s (bands at 56 k-points) on 4 vCPUs (AMD EPYC), summing to 44 s.", "Together these used 7.2 vCPU-minutes."]}}